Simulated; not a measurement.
{"formula": "C6H14AgClN2O4", "space_group": "P2_1/m", "property": "band gap under pressure", "method": {"name": "r²SCAN+rVV10, from cells of slightly less and more volume with the shape and atoms relaxed, at 0 K", "program": "dft", "known_error": "In our tests of r²SCAN on nine mostly stiff crystals without moments, the gap's dE/d ln V was on average 1.0 eV from the measured one and its dE/dP 7 meV per GPa, though a soft crystal's error per GPa can be many times that."}, "notes": ["Its molecules, chains or layers are only weakly bound to one another, so the modulus, and any slope per GPa, is rough.", "The remaining notes are on the crystal's structure and ground state.", "r²SCAN+rVV10 puts Cu's and Ag's filled d levels too high, so such a compound's gap is typically 0.6 to 1.1 eV too narrow, and can close."], "caution": "Some of these results are doubtful; see the notes after them.", "structure": {"cell": {"a": 6.211, "b": 9.758, "c": 8.314, "beta": 107.01}, "sites": [["Ag", "2a", 0, 0, 0], ["C", "2e", 0.2537, 0.25, 0.2554], ["C", "2e", 0.6882, 0.25, 0.1935], ["C", "4f", 0.3947, 0.1204, 0.2828], ["C", "4f", 0.4544, 0.6205, 0.8316], ["O", "2e", 0.0982, 0.25, 0.8217], ["O", "2e", 0.4313, 0.25, 0.7361], ["O", "4f", 0.1084, 0.1281, 0.5782], ["N", "4f", 0.2416, 0.0002, 0.2455], ["H", "2e", 0.1428, 0.25, 0.3351], ["H", "2e", 0.148, 0.25, 0.1238], ["H", "2e", 0.7882, 0.25, 0.1049], ["H", "2e", 0.8068, 0.25, 0.3202], ["H", "4f", 0.1535, 0.5062, 0.3314], ["H", "4f", 0.3352, 0.5872, 0.2577], ["H", "4f", 0.3464, 0.5297, 0.8078], ["H", "4f", 0.438, 0.1157, 0.038], ["H", "4f", 0.4991, 0.115, 0.4147], ["Cl", "2e", 0.1858, 0.25, 0.678]], "relaxed_in": "r²SCAN+rVV10", "starting_structure": "a measured one from the Crystallography Open Database"}, "values": {"gap_slope_with_pressure_meV_per_GPa": 6.2, "gap_slope_with_log_volume_eV": -0.1, "least_direct_gap_slope_with_log_volume_eV": -0.67, "hydrostatic_bulk_modulus_GPa": 16.0}, "ground_state": {"method": "r²SCAN+rVV10", "program": "dft", "energy_above_hull_meV_per_atom": 445, "band_gap_eV": 4.8, "magnetic_order": "none"}, "notes_on_the_results": {"notes": ["With 2% less and more volume (steps of 0.02 in ln V), and the shape and atoms relaxed, the pressure changes by +0.34 and −0.29 GPa, which is a bulk modulus of 16.0 GPa. Each 1% of volume changes a by 0.40%, b by 0.10% and c by 0.37%, and the angles too.", "The r²SCAN+rVV10 gap changes by +2 meV when squeezed and by −2 meV when stretched, so dE/d ln V is −0.10 eV and dE/dP is 6.2 meV per GPa.", "The least direct gap changes by +14 meV when squeezed and by −13 meV when stretched, so its dE/d ln V is −0.67 eV and its dE/dP is 41.9 meV per GPa.", "A slope of under 1 eV in the volume is within the method's error, so even its sign is unsure.", "The remaining notes are on the crystal's structure and ground state.", "Its volume ends 5% smaller than in the measured structure from which it began. The calculation leaves out thermal and zero-point expansion."]}, "run_times": {"this_property": ["r²SCAN+rVV10 relaxation in a fixed cell, 7 runs (56 atoms, 80 k-points): from 12 s (1 step) to 86 s (6 steps) on 16 vCPUs, summing to 4.8 min.", "r²SCAN+rVV10 single point with band energies, 3 runs (56 atoms, 20 k-points, bands at 32 k-points): 13 to 14 s each on 16 vCPUs (Intel Xeon), summing to 41 s.", "Together these used 87 vCPU-minutes."]}}